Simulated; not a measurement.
{"formula": "CaNiRuB2", "space_group": "I-4m2", "property": "electric field gradients and quadrupole couplings", "method": {"name": "r²SCAN", "program": "our DFT code", "known_error": "In our tests on 74 crystals, 83 quadrupole couplings of various elements lay typically 10% from the measured ones, and within 25% four times in five, though small ones can be far off."}, "notes": ["The gradients are for atoms at rest. Vzz is the tensor's principal value of largest size. A coupling is the size of eQVzz/h, for the isotope's tabulated quadrupole moment Q (Stone, IAEA, INDC(NDS)-0833, 2021).", "The gradient at Ni is less sure than the known error says. In our repeats of gradients over 0.3 × 10²¹ V/m² that passed our other checks, our DFT code's and VASP's sizes differed by over a quarter at 17 of 48 sites of Ni and 12 of 44 of Ir, against 4% of all others."], "caution": "Some of these results are doubtful; see the notes after them.", "values": {"sites": {"Ca": {"Vzz_1e21_V_per_m2": -3.42, "asymmetry": 0.0, "isotope": "43Ca", "quadrupole_coupling_size_MHz": 3.37, "highest_NQR_line_MHz": 0.723}, "Ni": {"Vzz_1e21_V_per_m2": 2.25, "asymmetry": 0.0, "isotope": "61Ni", "quadrupole_coupling_size_MHz": 8.81, "highest_NQR_line_MHz": 4.41}, "Ru": {"Vzz_1e21_V_per_m2": 9.33, "asymmetry": 0.0, "isotope": "101Ru", "quadrupole_coupling_size_MHz": 104, "highest_NQR_line_MHz": 31.1}, "B": {"Vzz_1e21_V_per_m2": 1.23, "asymmetry": 0.74, "Vzz_axis": "along c", "isotope": "11B", "quadrupole_coupling_size_MHz": 1.21, "highest_NQR_line_MHz": 0.658}}}, "structure": {"cell": {"a": 3.706, "c": 9.982}, "sites": [["Ca", "2a", 0, 0, 0], ["Ni", "2c", 0, 0.5, 0.25], ["Ru", "2d", 0, 0.5, 0.75], ["B", "4e", 0, 0, 0.3361]], "relaxed_in": "r²SCAN", "starting_structure": "a calculated one from the Alexandria database"}, "ground_state": {"method": "r²SCAN", "program": "our DFT code", "energy_above_hull_meV_per_atom": 0, "magnetic_order": "none"}, "notes_on_the_results": {"notes": ["By Löwdin's projections, B's p orbital along the axis of Vzz holds 0.78 electrons, and the two across it 0.90 each on average. These counts move charge from anions to cations, so they compare only between sites with like neighbours, and to about 0.03 electron. In our tests an imbalance of under 0.2 electron followed the gradient poorly.", "At Ca, Ni and Ru, a coarser mesh of k-points may change the gradient by up to a quarter, or by 0.04 × 10²¹ V/m² where it is small."]}, "run_times": {"this_property": ["Our DFT code, r²SCAN single point with electric field gradients (5 atoms, 6,561 k-points): 16 s on 16 vCPUs (AMD EPYC).", "Our DFT code, r²SCAN single point with electric field gradients (5 atoms, 3,087 k-points): 15 s on 4 vCPUs (AMD EPYC).", "Our DFT code, r²SCAN single point (5 atoms, 1,600 k-points): 17 s on 4 vCPUs (AMD EPYC).", "Together these used 6.4 vCPU-minutes."]}}